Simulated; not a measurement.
{"formula": "MgZr2Sn", "space_group": "P4/mmm", "property": "plasma frequency and Fermi velocity", "method": {"name": "r²SCAN", "program": "The DFT code and BoltzTraP2 26.3.1", "known_error": "In our tests on 28 metals, its plasma frequencies missed the measured ones by 13% in the median and were mostly too high, most of all in the magnets Fe and FeSn, at 1.7 and 2.6 times the measured."}, "notes": ["BoltzTraP2 interpolated the bands from 225 irreducible k-points. The sums over the Fermi surface are at 300 K, without spin–orbit coupling. The plasma frequency is Drude's, unscreened. All electrons are taken to have one mean free path λ, which isn't calculated. Correlations that make electrons heavier are left out."], "values": {"plasma_frequency_eV": 4.62, "rms_fermi_velocity_1e5_m_per_s": 4.63, "resistivity_times_mean_free_path_1e-16_ohm_m2": 11.6, "lowest_plasma_frequency_eV": 4.03, "highest_plasma_frequency_eV": 4.89, "resistivity_times_mean_free_path_along_best_axis_1e-16_ohm_m2": 11.0, "resistivity_times_mean_free_path_along_worst_axis_1e-16_ohm_m2": 13.1}, "structure": {"cell": {"a": 4.387, "c": 4.521}, "sites": [["Mg", "1a", 0, 0, 0], ["Zr", "2e", 0, 0.5, 0.5], ["Sn", "1c", 0.5, 0.5, 0]], "relaxed_in": "r²SCAN", "starting_structure": "a calculated one from the Alexandria database"}, "ground_state": {"method": "r²SCAN", "program": "dft", "energy_above_hull_meV_per_atom": 88, "magnetic_order": "none"}, "notes_on_the_results": {"notes": ["The plasma frequency is 4.89 eV in the ab plane and 4.03 along c, with a root mean square of 4.62. On their own k-mesh, these sums have 0.83 states per eV and atom at the Fermi level.", "The resistivity times λ is 11.0 × 10⁻¹⁶ Ω m² in the ab plane and 13.1 along c, with a harmonic mean of 11.6."]}, "run_times": {"this_property": ["r²SCAN single point with band energies, 3 runs (4 atoms, 490 k-points): from 11 s (bands at 90 k-points) to 14 s (bands at 320 k-points) on 4 vCPUs (Intel Xeon), summing to 39 s.", "BoltzTraP2, band interpolation and Boltzmann transport, 2 runs (4 atoms, 5 bands): 4 s (225 irreducible k-points) and 5 s (90 irreducible k-points) on 4 vCPUs (AMD EPYC).", "Together these used 3.2 vCPU-minutes."]}}